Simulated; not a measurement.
{"formula": "NaBaP3O9", "space_group": "P2_12_12_1", "property": "point defect", "of": {"defect": "Ce on Na's site"}, "method": {"name": "r²SCAN supercell at one k-point, searched from several starting structures in PBEsol, corrected for its size, and set against HSE06's band edges", "program": "VASP 6.6.1, with our DFT code for the band edges and the permittivity, and pydefect 0.10.1 for the correction", "known_error": "Levels of a 4f shell weren't checked against measurement, but in r²SCAN Eu's lay 1.1 and 2.9 eV nearer the valence band, in two crystals, than an empirical model of spectra puts them; formation energies were 0.5 eV off for Schottky and Frenkel pairs, nearly all in halides, and a like calculation of neutral oxygen vacancies was 0.8 eV off."}, "notes": ["Charges from +3 to +1 were calculated, in a supercell of 112 atoms whose images lie 11.5 Å apart. There, at one mean-value k-point, away from Γ, VASP relaxed ten defect structures with PBEsol, and then, with r²SCAN, the best at each charge that the defect held. A relaxation stops, often at its first step in the second functional, once it is predicted to gain under 4 meV more in the first or 8 meV in the second, and that gain is counted. One that runs out of steps may have up to 50 meV left. The size correction (after Kumagai and Oba) uses a static permittivity of 5.9 to 6.4 by axis.", "Only the nearest neighbours are listed, so longer bonds may be left out.", "The remaining notes are on the crystal's structure and ground state.", "The gap in r²SCAN is typically 20 to 30% too narrow, by our tests."], "caution": "Some of these results are doubtful; see the notes after them.", "structure": {"cell": {"a": 5.773, "b": 11.09, "c": 12.32}, "sites": [["Na", "4a", 0.102, 0.0245, 0.3647], ["Ba", "4a", 0.0965, 0.3925, 0.4176], ["P", "4a", 0.09, 0.2996, 0.6854], ["P", "4a", 0.1022, 0.6512, 0.6438], ["P", "4a", 0.115, 0.9121, 0.6292], ["O", "4a", 0.0106, 0.0611, 0.9275], ["O", "4a", 0.0218, 0.999, 0.5481], ["O", "4a", 0.0846, 0.1805, 0.7593], ["O", "4a", 0.0816, 0.4028, 0.7766], ["O", "4a", 0.1062, 0.7785, 0.58], ["O", "4a", 0.1224, 0.8038, 0.8846], ["O", "4a", 0.1576, 0.062, 0.1807], ["O", "4a", 0.169, 0.3741, 0.1943], ["O", "4a", 0.1845, 0.6931, 0.1271]], "relaxed_in": "r²SCAN", "starting_structure": "a measured one from the Crystallography Open Database"}, "values": {"stable_charges": null, "transition_levels": null, "formation_energy_with_fermi_level_at_valence_band_top_eV": null, "formation_energy_with_fermi_level_in_mid_gap_eV": null}, "ground_state": {"method": "r²SCAN", "program": "our DFT code", "energy_above_hull_meV_per_atom": 0, "magnetic_order": "none"}, "notes_on_the_results": {"notes": ["The band edges are HSE06's, by our DFT code, 7.5 eV apart. Aligned by the mean electrostatic potential, HSE06's valence-band top lies 0.85 eV below r²SCAN's, and its conduction-band bottom 0.31 eV above r²SCAN's, whose gap is 6.29 eV with the supercell's settings. Unless it is said below, a deep level stays put while those edges move, so its depth changes by that edge's shift.", "The defect's levels aren't settled, since at a charge of +1 a run didn't finish or didn't settle.", "The study goes on without counting those runs of the defect, so none of the numbers below is settled. That leaves no calculated state at a charge of +1, though one there may be stable. It may lie far lower, so any formation energy below may be far too high, and any charge beyond those that were calculated is a guess. As the Fermi level rises through the gap, the defect's charge goes from +3 to +2, then +1, then 0. (+3/+2) lies 0.86 eV above the valence-band top and 6.60 eV below the conduction-band bottom. (+2/+1) isn't settled: at a charge of +1, a state that holds its electron may be missing. (+1/0) isn't settled: at a charge of +1, a state that holds its electron may be missing. It isn't known whether the defect can turn negative.", "At a charge of +3, it has 6 O at 2.24 to 2.32 Å, where Na had 6 O at 2.32 to 2.55 Å. At a charge of +2, with one unpaired electron and 98% of the atoms' spin on one Ce, it has 6 O at 2.35 to 2.47 Å, where Na had 6 O at 2.32 to 2.55 Å.", "Formation energy, not settled: 1.72 eV with the Fermi level in mid-gap (−6.59 eV at the valence-band top and 8.74 eV or less at the conduction-band bottom), under the conditions of growth that favour the defect most, with chemical potentials, counted from the elements at 0 K, of −6.62 eV for Ce and −2.49 eV for Na, in equilibrium with elemental P, solid BaP₂O₆ from the Materials Project, solid Ba₂P₂O₇ from the Materials Project and solid CePO₄ from the Materials Project. Where the energy is below zero, the defect would form until it had moved the Fermi level.", "At a charge of +3 the defect can capture an electron from the conduction-band bottom, which frees 6.60 eV. Its luminescence isn't settled, since its levels aren't, so these numbers are only for information. The atoms then move, by 2.9 amu^½ Å in mass-weighted distance, and give 1.20 eV to phonons, so the emission peaks at 5.40 eV. Of that relaxation, 0.38 eV is the correction for the cell's size, mostly for the ions' polarisation beyond it. The motion and its forces are only those within the cell. By the forces that set off that motion, the phonons' mean energy is 89 meV, and so the Huang–Rhys factor is 13. That makes the band 0.77 eV wide at half its height in the cold, and 0.80 eV at 300 K. The two states' parabolas cross 6.1 eV up, which is the classical barrier to capture without light. Any error in HSE06's gap passes into these energies.", "At a charge of +3 and +1 at least one starting structure didn't settle, or rearranged the whole cell, and is left out. Where Ce has a partly filled d or f shell, its levels are less sure, since r²SCAN misplaces such a shell. Spin–orbit coupling is left out, though it is strong in the f shell of Ce."]}, "run_times": {"this_property": ["Our DFT code, r²SCAN single point (56 atoms, 12 k-points): 51 s on 4 vCPUs (AMD EPYC).", "Our DFT code, HSE06 single point with band energies (56 atoms, 8 k-points, bands at 2 k-points): 4.3 min on 32 vCPUs (AMD EPYC).", "Our DFT code, r²SCAN single point with band energies (56 atoms, 45 k-points, bands at 4 k-points): 24 s on 16 vCPUs (AMD EPYC).", "Our DFT code, r²SCAN DFPT Γ-point phonons, permittivity and Born charges with their ground state (56 atoms, 12 k-points, further k-points of its own for the field's response): 4.7 min on 16 vCPUs (AMD EPYC).", "pydefect, finite-size charge corrections, 7 runs: 2 to 3 s each on 4 vCPUs (AMD EPYC), summing to 17 s.", "Its runs, timed or not, include those on the perfect crystal, and any on an element, but not those behind its hull of competing phases."]}}